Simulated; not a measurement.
{"material": "amorphous Si₅₈Mg₃₄Ca₈ oxynitride with 24% N", "family": "silicate glasses and oxynitrides", "design": {"base": "Si", "second": "Mg", "second_percent": 34, "third": "Ca", "third_percent": 8, "fourth": null, "fourth_percent": 0, "nitrogen": 24}, "nominal_atomic_percent": {"Ca": 3.32, "Mg": 14.1, "N": 14.04, "O": 44.47, "Si": 24.06}, "method": "One cell of this glass, which learned potentials quenched from the melt and DFT then relaxed. One cell's values scatter about the glass's. Springs kept the hot anions from pairing. So fast a quench leaves more disorder than a real glass has, and the composition may really crystallise or unmix. VASP then calculated the cells in r²SCAN+rVV10 at one k-point, without spin. A cell counts as relaxed if no force is over 0.15 eV/Å. A learned potential proposes how the ions follow a strain or a field, and directions in which it slides are pinned. That can leave one cell's modulus a fifth too high. The moduli are Voigt's averages, an upper bound. Neighbours are counted within 1.32 times the cation's usual distance to its three nearest anions, and their means are over the cations. The mean bond length averages each kind of bond's median. The formation energy is from the elements' crystals and molecules, whose runs had their own cutoff and k-meshes, with no correction. The electrons' responses are plain r²SCAN's. The spectrum is of independent electrons on a finer mesh, with the empty bands raised by HSE06's shift. Tauc's line is fitted where α is 30,000 to 200,000 per cm, and no gap is given where it ends well below the cells' lowest transitions. The index is at 633 nm, from ε∞ in a finite field, with that spectrum's dispersion.", "check_against_measurements": {"summary": "Against measurements on dense films and bulk glasses of oxides and oxynitrides, this method's mean error, and its root-mean-square error in a change, were: density 1% low and 5% (45 cases); Young's modulus 18% low and 21% (29 cases); index 1% high and 3% (34 cases); dielectric constant κ 3% low and 37% (76 cases); Tauc gap 13% low and 23% (31 cases, and 1 with no value). Over amorphous materials of all sorts, they were 1% high and 2% for 50 bond lengths, and 1% high and 13% for 53 coordination numbers. No formation energy or thermal conductivity was compared.", "properties": {"density": {"bar": "met", "least_change_taken_as_resolved": "12%"}, "Young's modulus": {"bar": "missed, with an error in a change of 21% (23% among films), against a bar of 11% and 64% for predicting no change", "least_change_taken_as_resolved": "26%"}, "refractive index": {"bar": "missed, with an error in a change of 4.1% among films, against a bar of 3.5% and 19% for predicting no change", "least_change_taken_as_resolved": "7%"}, "dielectric constant κ": {"bar": "missed, with an error in a change of 37% (45% among films), against a bar of 15% and 90% for predicting no change", "least_change_taken_as_resolved": "45%"}, "Tauc gap": {"bar": "missed, with an error in a change of 23%, against a bar of 9% and 39% for predicting no change", "least_change_taken_as_resolved": "26%"}, "mean bond length": {"bar": "missed, with an error in a change of 2.7% among films, against a bar of 2% and 22% for predicting no change", "least_change_taken_as_resolved": "4%"}, "mean coordination number": {"bar": "missed, with an error in a change of 13% (15% among films), against a bar of 10% and 69% for predicting no change", "least_change_taken_as_resolved": "17%"}}}, "atoms_in_the_cell": {"Ca": 3, "Mg": 14, "N": 14, "O": 44, "Si": 24}, "density_g_per_cm3": 2.763, "youngs_modulus_gpa": 110.982, "mean_coordination": 4.317, "mean_bond_length_angstrom": 1.87, "formation_energy_ev_per_atom": -2.547, "static_dielectric_constant": 7.444, "refractive_index": 1.678, "tauc_gap_ev": 5.676, "bulk_modulus_gpa": 77.566, "shear_modulus_gpa": 43.987, "electronic_dielectric_constant": 2.766, "hse06_gap_between_levels_at_gamma_ev": 4.376, "failures": [], "structure_from_the_learned_potential": {"cubic_cell_side_angstrom": 10.711, "positions_angstrom": {"Ca": [[8.105, 10.652, 4.846], [7.296, 4.383, 3.151], [5.718, 2.45, 6.39]], "Mg": [[9.407, 8.145, 0.429], [6.36, 2.062, 9.945], [2.876, 9.849, 6.12], [10.297, 6.095, 8.52], [4.465, 5.466, 9.532], [1.536, 7.158, 10.653], [3.515, 2.185, 10.142], [4.809, 7.574, 4.496], [7.497, 0.322, 1.687], [8.438, 1.208, 7.596], [5.965, 9.546, 6.656], [8.303, 8.677, 8.207], [3.941, 4.73, 4.099], [0.753, 9.434, 8.797]], "N": [[10.253, 0.088, 3.914], [6.608, 5.071, 7.036], [9.793, 1.821, 8.993], [1.849, 1.241, 5.0], [1.808, 10.572, 2.379], [1.824, 2.673, 7.016], [1.4, 8.555, 4.049], [0.719, 2.377, 2.622], [1.843, 4.092, 4.396], [8.698, 4.674, 9.195], [7.875, 7.256, 9.91], [10.345, 0.625, 0.775], [10.259, 3.511, 0.437], [3.969, 9.52, 4.226]], "O": [[4.615, 1.258, 3.059], [2.298, 7.845, 6.395], [3.274, 3.877, 9.07], [1.259, 10.559, 7.27], [10.522, 6.344, 0.182], [8.363, 5.336, 1.14], [9.136, 3.95, 6.849], [5.66, 0.381, 5.454], [6.2, 4.959, 10.238], [5.106, 3.892, 2.778], [6.229, 7.744, 5.981], [3.119, 6.534, 4.361], [7.806, 9.214, 0.911], [3.994, 6.867, 8.272], [9.767, 3.593, 4.306], [7.796, 0.892, 10.497], [3.795, 9.286, 10.236], [5.78, 5.787, 4.47], [7.805, 2.201, 5.442], [3.224, 8.347, 1.929], [0.311, 6.442, 5.256], [1.789, 1.989, 0.034], [7.133, 2.68, 8.185], [0.016, 5.097, 2.529], [9.549, 9.797, 9.369], [4.248, 9.703, 7.575], [1.266, 7.384, 8.69], [4.014, 3.249, 5.446], [3.355, 6.613, 0.123], [5.012, 2.344, 0.623], [9.445, 7.355, 7.179], [0.523, 4.27, 8.8], [6.219, 9.287, 9.34], [8.264, 6.143, 5.113], [7.78, 10.169, 7.058], [4.816, 0.914, 9.207], [2.092, 5.377, 7.235], [6.555, 10.175, 3.22], [7.014, 2.191, 2.312], [5.59, 7.822, 0.783], [9.411, 8.399, 4.63], [10.371, 8.851, 2.064], [10.089, 1.602, 6.264], [1.048, 9.07, 0.021]], "Si": [[1.997, 3.973, 8.078], [0.618, 10.027, 1.253], [0.959, 0.937, 3.524], [1.764, 7.158, 4.95], [4.713, 10.018, 9.09], [7.762, 4.179, 7.791], [9.953, 3.411, 9.472], [2.457, 2.894, 5.369], [2.537, 6.877, 7.721], [9.234, 2.886, 5.634], [5.396, 2.432, 2.186], [6.694, 6.17, 5.789], [0.981, 1.264, 6.539], [10.534, 9.176, 3.716], [9.344, 0.604, 10.086], [10.016, 5.057, 1.079], [5.199, 0.003, 3.933], [2.685, 9.297, 3.135], [7.655, 5.59, 10.287], [6.837, 8.411, 10.631], [9.532, 7.053, 5.579], [0.509, 3.834, 3.488], [4.007, 8.017, 0.556], [0.517, 2.159, 0.952]]}}, "structure_relaxed_by_dft": {"cubic_cell_side_angstrom": 10.693, "positions_angstrom": {"Ca": [[8.084, 10.63, 4.843], [7.263, 4.408, 3.145], [5.684, 2.417, 6.434]], "Mg": [[9.396, 8.13, 0.429], [6.357, 2.081, 9.933], [2.87, 9.834, 6.114], [10.285, 6.082, 8.507], [4.477, 5.459, 9.499], [1.536, 7.137, 10.638], [3.517, 2.188, 10.128], [4.799, 7.56, 4.475], [7.512, 0.334, 1.694], [8.415, 1.213, 7.566], [5.958, 9.526, 6.652], [8.288, 8.66, 8.194], [3.936, 4.723, 4.102], [0.743, 9.399, 8.773]], "N": [[10.224, 0.081, 3.903], [6.574, 5.065, 7.031], [9.778, 1.813, 8.964], [1.848, 1.227, 4.992], [1.802, 10.553, 2.374], [1.85, 2.658, 7.009], [1.383, 8.527, 4.032], [0.711, 2.373, 2.62], [1.838, 4.084, 4.402], [8.693, 4.683, 9.175], [7.857, 7.253, 9.888], [10.322, 0.624, 0.774], [10.235, 3.505, 0.43], [3.954, 9.502, 4.224]], "O": [[4.597, 1.258, 3.063], [2.296, 7.836, 6.377], [3.288, 3.876, 9.054], [1.262, 10.529, 7.264], [10.5, 6.331, 0.163], [8.352, 5.336, 1.142], [9.121, 3.954, 6.84], [5.645, 0.376, 5.455], [6.196, 4.942, 10.228], [5.085, 3.896, 2.766], [6.219, 7.741, 5.957], [3.112, 6.521, 4.345], [7.807, 9.212, 0.914], [4.011, 6.871, 8.249], [9.737, 3.597, 4.29], [7.778, 0.901, 10.485], [3.791, 9.29, 10.234], [5.764, 5.781, 4.458], [7.791, 2.182, 5.477], [3.214, 8.321, 1.926], [0.304, 6.417, 5.251], [1.783, 1.99, 0.023], [7.123, 2.687, 8.185], [0.036, 5.097, 2.518], [9.531, 9.773, 9.354], [4.234, 9.687, 7.563], [1.27, 7.359, 8.669], [4.026, 3.228, 5.428], [3.358, 6.603, 0.104], [5.008, 2.322, 0.629], [9.422, 7.336, 7.174], [0.532, 4.26, 8.777], [6.204, 9.291, 9.333], [8.242, 6.115, 5.105], [7.77, 10.15, 7.05], [4.808, 0.933, 9.169], [2.113, 5.364, 7.207], [6.542, 10.162, 3.212], [7.008, 2.194, 2.332], [5.59, 7.819, 0.794], [9.382, 8.373, 4.627], [10.347, 8.83, 2.054], [10.088, 1.608, 6.245], [1.035, 9.045, 0.013]], "Si": [[2.008, 3.966, 8.061], [0.618, 10.012, 1.246], [0.95, 0.929, 3.518], [1.754, 7.138, 4.938], [4.701, 10.014, 9.075], [7.742, 4.187, 7.78], [9.937, 3.403, 9.444], [2.466, 2.877, 5.354], [2.548, 6.867, 7.699], [9.219, 2.888, 5.626], [5.385, 2.428, 2.192], [6.672, 6.16, 5.782], [0.991, 1.26, 6.537], [10.501, 9.15, 3.706], [9.324, 0.602, 10.063], [10.003, 5.048, 1.076], [5.181, 0.001, 3.932], [2.673, 9.276, 3.13], [7.648, 5.589, 10.27], [6.833, 8.41, 10.618], [9.509, 7.027, 5.574], [0.506, 3.833, 3.487], [4.006, 8.004, 0.558], [0.512, 2.157, 0.947]]}}, "run_times": ["melt and quench on the learned potential PET-MAD-S 1.6 (with VASP's single points, to correct its pressure), 6 runs (99 to 101 atoms): 5,185 to 7,983 s each on 4 vCPUs (AMD EPYC).", "r²SCAN+rVV10 relaxation in VASP, 6 runs (99 to 101 atoms): 225 to 579 s each on 16 vCPUs (AMD EPYC, Intel Xeon).", "r²SCAN response to a field in VASP, 4 runs (99 to 101 atoms): 899 to 1,563 s each on 16 vCPUs (AMD EPYC).", "r²SCAN+rVV10 force constants in VASP, 4 runs (99 to 101 atoms): 398 to 782 s each on 16 vCPUs (AMD EPYC, Intel Xeon).", "r²SCAN+rVV10 elastic constants in VASP, 6 runs (99 to 101 atoms): 572 to 1,198 s each on 16 vCPUs (AMD EPYC, Intel Xeon).", "HSE06 levels in VASP, 4 runs (99 to 101 atoms): 80 to 127 s each on 16 vCPUs (AMD EPYC, Intel Xeon).", "r²SCAN optical spectrum in VASP, 4 runs (99 to 101 atoms): 428 to 636 s each on 16 vCPUs (AMD EPYC, Intel Xeon)."]}